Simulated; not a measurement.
{"material": "amorphous Al₀.₉Ga₀.₁O₁.₅ on InGaP₂", "family": "amorphous insulators on silicon, germanium and other cubic channels", "design": {"channel": "InGaP2", "host": "Al", "guest": "Ga", "share": 0.1, "nitrogen": 0}, "what": "one periodic stack of amorphous Al₀.₉Ga₀.₁O₁.₅ and InGaP₂(001), with two interfaces", "formula": "Al56Ga30In24O105P40", "method": "A stack is periodic, with two abrupt interfaces on InGaP₂(001), and has no native oxide, interlayer, hydrogen or fixed charge. Both of the channel's faces end in Ga and In. The insulator has just enough extra anions to take the electrons of the faces' cut bonds. The channel is an unstrained, ordered cell of eight atoms, and not a random alloy. The insulator was melted and quenched between the faces by the learned potential PET-MAD, with every mass set to 25 u, under restraints that keep the channel whole, its back bonds free of anions, the anions apart and the film unpolarised. Then r²SCAN relaxed it for up to about eight steps at one k-point, with the channel's inner planes held, and lined up the two sides by the potentials at their atoms. The insulator's edges are medians over 6 cells of the glass alone, which PET-MAD quenched and r²SCAN relaxed. They are from PBE0 with 1/ε∞ of exact exchange, in one snapshot of PET-MAD's zero-point and 300 K vibrations. The channel's edges are HSE06's at r²SCAN's lattice, with the valence edge raised as spin–orbit coupling raises r²SCAN's. The code is our DFT code, but for the channel's lattice and spin–orbit shift and the glass's ε∞, which are VASP's.", "check_against_measurements": {"summary": "This method failed its check, against internal photoemission from one group on 12 channels and photoemission from seven groups on silicon. Between channels, a change in the insulator's conduction edge over the channel's valence edge was 0.68 eV off (root mean square), where 0.5 was allowed and predicting no change gives 0.70. A change of insulator was 0.69 eV off for electrons, against 0.64, and 0.87 for holes, against 0.92. Without silica, both were about twice as far off as predicting no change. Against internal photoemission, the conduction edges of insulators other than silica lay 0.5 eV too low on silicon, on average, and 0.5 eV too high on germanium. Barriers for holes were 0.7 eV too high on average, and Al₂O₃'s and HfO₂'s on silicon 0.9 to 2.3 eV too high. Nine of the alloy channels weren't compared, SiGe among them. The channel's gap, which the barrier for electrons subtracts, is unchecked, as are the density, the permittivity and the bonds.", "properties": {}}, "caveats": ["The potential feels no long-range field, and it sets where the ions near the interface end up, and so the interface's dipole. Melting eight pairs again in r²SCAN moved their mean barriers by up to 0.7 eV, and the standard errors leave that out.", "A stack has a gap if r²SCAN gives it over 0.3 eV at its one k-point. The others are averaged in, and the mean is unsound if they are the majority.", "By our own rule, a cell is partly crystallised if its cations' strongest Bragg peak is over half a perfect crystal's. Glassy ones have 0.15 to 0.4 of it, and some lie between.", "The hybrid's gaps of these glasses can miss those of real films by about 2 eV either way. Silica's is 9.9 eV against a measured 8.9 (Afanas'ev and Stesmans, 2000)."], "this_stack": {"electron_barrier_ev": 1.883, "hole_barrier_ev": 3.171, "r2scan_gap_at_one_k_point_ev": 1.923}, "mean_of_all_stacks": {"electron_barrier_ev": 1.693, "hole_barrier_ev": 3.363, "percent_with_a_gap": 100.0}, "partly_crystallised": false, "strongest_bragg_peak_of_the_cations": 0.202, "mean_atom_of_the_channel_faces": {"bonds_to_insulator_anions": 2.125, "bonds_to_insulator_cations": 0.312, "bonds_along_the_face": 0.0, "share_with_under_four_bonds": 0.062}, "largest_force_left_ev_angstrom": 0.099, "quench_ps": 13.8, "structure_from_learned_potential": {"lattice_angstrom": [[11.355, 0.0, 0.0], [0.0, 11.355, 0.0], [0.0, 0.0, 31.379]], "sites_fractional": [["Ga", 0.026, 0.0196, 0.4431], ["In", 0.2578, 0.2487, 0.4513], ["Ga", 0.0236, 0.4928, 0.464], ["In", 0.2828, 0.7948, 0.4526], ["Ga", 0.5065, 0.0055, 0.4496], ["In", 0.7334, 0.2285, 0.4532], ["Ga", 0.4728, 0.488, 0.4476], ["In", 0.7104, 0.695, 0.4562], ["P", 0.1131, 0.3724, 0.4098], ["P", 0.3932, 0.1303, 0.4046], ["P", 0.1218, 0.8733, 0.4049], ["P", 0.3753, 0.6316, 0.4051], ["P", 0.6139, 0.374, 0.4094], ["P", 0.8843, 0.1288, 0.4047], ["P", 0.6148, 0.8615, 0.41], ["P", 0.8928, 0.62, 0.4144], ["Ga", 0.9987, 0.2531, 0.3615], ["In", 0.2543, 0.0045, 0.3608], ["Ga", 0.9954, 0.7464, 0.3637], ["In", 0.2438, 0.4986, 0.3624], ["Ga", 0.5037, 0.2539, 0.3607], ["In", 0.7477, 0.9931, 0.3629], ["Ga", 0.4984, 0.7485, 0.3612], ["In", 0.7562, 0.502, 0.3644], ["P", 0.1144, 0.125, 0.3166], ["P", 0.3856, 0.375, 0.3166], ["P", 0.1144, 0.625, 0.3166], ["P", 0.3856, 0.875, 0.3166], ["P", 0.6144, 0.125, 0.3166], ["P", 0.8856, 0.375, 0.3166], ["P", 0.6144, 0.625, 0.3166], ["P", 0.8856, 0.875, 0.3166], ["Ga", 0.0, 0.0, 0.2714], ["In", 0.25, 0.25, 0.2714], ["Ga", 0.0, 0.5, 0.2714], ["In", 0.25, 0.75, 0.2714], ["Ga", 0.5, 0.0, 0.2714], ["In", 0.75, 0.25, 0.2714], ["Ga", 0.5, 0.5, 0.2714], ["In", 0.75, 0.75, 0.2714], ["P", 0.1144, 0.375, 0.2262], ["P", 0.3856, 0.125, 0.2262], ["P", 0.1144, 0.875, 0.2262], ["P", 0.3856, 0.625, 0.2262], ["P", 0.6144, 0.375, 0.2262], ["P", 0.8856, 0.125, 0.2262], ["P", 0.6144, 0.875, 0.2262], ["P", 0.8856, 0.625, 0.2262], ["Ga", 0.0, 0.25, 0.1809], ["In", 0.25, 0.0, 0.1809], ["Ga", 0.0, 0.75, 0.1809], ["In", 0.25, 0.5, 0.1809], ["Ga", 0.5, 0.25, 0.1809], ["In", 0.75, 0.0, 0.1809], ["Ga", 0.5, 0.75, 0.1809], ["In", 0.75, 0.5, 0.1809], ["P", 0.1144, 0.125, 0.1357], ["P", 0.3856, 0.375, 0.1357], ["P", 0.1144, 0.625, 0.1357], ["P", 0.3856, 0.875, 0.1357], ["P", 0.6144, 0.125, 0.1357], ["P", 0.8856, 0.375, 0.1357], ["P", 0.6144, 0.625, 0.1357], ["P", 0.8856, 0.875, 0.1357], ["Ga", 0.0005, 0.0028, 0.0895], ["In", 0.2482, 0.2517, 0.0889], ["Ga", 0.9951, 0.513, 0.0899], ["In", 0.2474, 0.7532, 0.0884], ["Ga", 0.5009, 0.0036, 0.0927], ["In", 0.7487, 0.2509, 0.0906], ["Ga", 0.4991, 0.5019, 0.0925], ["In", 0.7602, 0.7436, 0.0892], ["P", 0.1125, 0.3921, 0.0488], ["P", 0.3986, 0.1317, 0.046], ["P", 0.1294, 0.8963, 0.0391], ["P", 0.3917, 0.6261, 0.0467], ["P", 0.6216, 0.3896, 0.0483], ["P", 0.8826, 0.125, 0.0446], ["P", 0.6252, 0.8858, 0.0505], ["P", 0.8983, 0.6406, 0.0366], ["Ga", 0.9931, 0.2694, 0.0078], ["In", 0.309, 0.9837, 0.9976], ["Ga", 0.0393, 0.7804, 0.986], ["In", 0.2521, 0.5053, 0.0019], ["Ga", 0.5, 0.2755, 0.0046], ["In", 0.7515, 0.9955, 0.9987], ["Ga", 0.5248, 0.7487, 0.0092], ["In", 0.7533, 0.506, 0.9982], ["O", 0.5045, 0.7563, 0.8056], ["O", 0.7366, 0.3014, 0.8884], ["O", 0.7905, 0.7726, 0.5094], ["O", 0.1096, 0.2146, 0.6237], ["O", 0.0153, 0.109, 0.5567], ["O", 0.2795, 0.5193, 0.9322], ["O", 0.882, 0.3537, 0.7347], ["O", 0.4867, 0.4918, 0.7922], ["O", 0.4092, 0.0297, 0.7142], ["O", 0.5593, 0.9232, 0.5239], ["O", 0.9304, 0.3166, 0.6626], ["Al", 0.6125, 0.3474, 0.9197], ["Al", 0.2218, 0.6583, 0.9248], ["O", 0.9214, 0.6689, 0.8572], ["O", 0.2015, 0.2643, 0.5319], ["Al", 0.8494, 0.0508, 0.804], ["Al", 0.6718, 0.7913, 0.6852], ["Al", 0.0495, 0.7833, 0.6083], ["Al", 0.1098, 0.306, 0.5764], ["Al", 0.4633, 0.6419, 0.5264], ["Al", 0.4255, 0.64, 0.7837], ["O", 0.3186, 0.3566, 0.8279], ["Al", 0.275, 0.9445, 0.6075], ["O", 0.0896, 0.6917, 0.7866], ["O", 0.3956, 0.5229, 0.5547], ["Al", 0.5718, 0.4192, 0.7461], ["O", 0.757, 0.6593, 0.6737], ["Al", 0.9067, 0.9909, 0.9141], ["O", 0.9446, 0.9677, 0.4907], ["Al", 0.1272, 0.8419, 0.8898], ["Al", 0.2888, 0.0993, 0.8977], ["O", 0.0158, 0.8728, 0.931], ["O", 0.7448, 0.166, 0.8044], ["Al", 0.2758, 0.9963, 0.736], ["O", 0.9351, 0.1387, 0.9309], ["O", 0.8721, 0.3536, 0.9765], ["Al", 0.7863, 0.6884, 0.836], ["O", 0.4852, 0.5187, 0.7098], ["Al", 0.9131, 0.6741, 0.6761], ["O", 0.6641, 0.483, 0.9388], ["O", 0.8351, 0.6192, 0.7844], ["Al", 0.4146, 0.9613, 0.8209], ["O", 0.1616, 0.6892, 0.5822], ["O", 0.4126, 0.8766, 0.5928], ["O", 0.0141, 0.3278, 0.8985], ["O", 0.5539, 0.7245, 0.6556], ["O", 0.5651, 0.7179, 0.5569], ["O", 0.553, 0.5996, 0.4816], ["O", 0.3202, 0.0913, 0.6218], ["O", 0.7734, 0.9727, 0.7634], ["Al", 0.4606, 0.1658, 0.7001], ["Ga", 0.274, 0.4298, 0.528], ["O", 0.7567, 0.0004, 0.5398], ["O", 0.3779, 0.366, 0.9824], ["Al", 0.963, 0.6679, 0.7553], ["O", 0.1126, 0.2163, 0.8319], ["O", 0.1013, 0.4763, 0.8258], ["O", 0.376, 0.9395, 0.4781], ["Al", 0.0572, 0.629, 0.8388], ["Al", 0.0133, 0.4045, 0.7012], ["O", 0.3285, 0.2566, 0.686], ["O", 0.0685, 0.7531, 0.5005], ["O", 0.5344, 0.2501, 0.743], ["O", 0.1322, 0.6832, 0.8816], ["O", 0.0192, 0.6422, 0.6365], ["Al", 0.0448, 0.894, 0.6899], ["O", 0.5003, 0.7235, 0.9091], ["O", 0.1179, 0.2156, 0.9775], ["O", 0.3102, 0.9041, 0.784], ["O", 0.1428, 0.6619, 0.9733], ["O", 0.4835, 0.3995, 0.8913], ["O", 0.5466, 0.011, 0.7935], ["Al", 0.4717, 0.3872, 0.8345], ["O", 0.3599, 0.0151, 0.9342], ["Al", 0.9452, 0.2145, 0.6199], ["Al", 0.7343, 0.305, 0.8306], ["O", 0.1719, 0.0815, 0.7011], ["O", 0.6829, 0.4406, 0.7045], ["Al", 0.1735, 0.6709, 0.5276], ["Al", 0.6922, 0.1521, 0.6376], ["O", 0.2744, 0.1738, 0.7668], ["O", 0.2437, 0.9701, 0.5512], ["O", 0.1676, 0.8744, 0.7269], ["O", 0.9597, 0.5565, 0.7157], ["O", 0.3401, 0.0924, 0.8444], ["O", 0.4474, 0.0977, 0.5482], ["Al", 0.2209, 0.7736, 0.7671], ["Al", 0.6105, 0.0765, 0.535], ["O", 0.4621, 0.3231, 0.5977], ["O", 0.3231, 0.7114, 0.5113], ["O", 0.3294, 0.5528, 0.645], ["O", 0.1556, 0.5285, 0.5022], ["Al", 0.2477, 0.482, 0.8032], ["O", 0.641, 0.6738, 0.9782], ["O", 0.5807, 0.2398, 0.9563], ["O", 0.1461, 0.1034, 0.4711], ["Al", 0.4034, 0.9498, 0.5361], ["O", 0.6314, 0.7927, 0.7368], ["Al", 0.6278, 0.3641, 0.596], ["Al", 0.2258, 0.1647, 0.6567], ["Al", 0.6134, 0.5632, 0.6722], ["O", 0.9398, 0.8431, 0.6476], ["O", 0.2652, 0.8096, 0.9173], ["O", 0.9092, 0.0232, 0.8564], ["Al", 0.0636, 0.0524, 0.8399], ["O", 0.707, 0.8259, 0.8292], ["Al", 0.4137, 0.8601, 0.9211], ["Al", 0.8867, 0.0762, 0.5276], ["Ga", 0.1613, 0.5522, 0.6271], ["O", 0.4716, 0.9022, 0.8686], ["O", 0.9543, 0.7794, 0.7186], ["O", 0.1338, 0.0711, 0.8953], ["O", 0.692, 0.8567, 0.5987], ["Al", 0.8292, 0.9229, 0.618], ["O", 0.719, 0.3064, 0.6364], ["O", 0.4307, 0.8484, 0.9783], ["O", 0.842, 0.0894, 0.6203], ["Al", 0.8474, 0.3551, 0.5353], ["Ga", 0.8679, 0.2868, 0.9233], ["Al", 0.0465, 0.1295, 0.7333], ["Al", 0.6433, 0.88, 0.7803], ["O", 0.1501, 0.4654, 0.679], ["Al", 0.0265, 0.3462, 0.843], ["Al", 0.9412, 0.8259, 0.5163], ["O", 0.6859, 0.4047, 0.7889], ["Al", 0.6862, 0.8486, 0.542], ["O", 0.7395, 0.9284, 0.6716], ["O", 0.6701, 0.6435, 0.8707], ["O", 0.6055, 0.114, 0.4784], ["O", 0.9579, 0.0286, 0.7034], ["O", 0.0902, 0.2805, 0.7283], ["O", 0.8833, 0.3677, 0.8241], ["O", 0.5611, 0.2625, 0.8299], ["Al", 0.2648, 0.212, 0.82], ["Al", 0.8023, 0.0219, 0.7101], ["O", 0.7472, 0.162, 0.696], ["Al", 0.4222, 0.4744, 0.6086], ["O", 0.7776, 0.949, 0.939], ["Ga", 0.3473, 0.3741, 0.9251], ["Ga", 0.1567, 0.0937, 0.5298], ["O", 0.8332, 0.2134, 0.5086], ["O", 0.5377, 0.1441, 0.6526], ["Al", 0.0917, 0.2037, 0.9237], ["Al", 0.7849, 0.3209, 0.6893], ["O", 0.3001, 0.6197, 0.8167], ["Al", 0.5656, 0.7703, 0.8573], ["O", 0.9049, 0.4443, 0.4958], ["O", 0.1908, 0.4354, 0.5845], ["O", 0.6281, 0.1608, 0.5832], ["O", 0.3636, 0.392, 0.4784], ["Ga", 0.832, 0.457, 0.7735], ["Al", 0.543, 0.7916, 0.6057], ["Al", 0.324, 0.5405, 0.7037], ["O", 0.2737, 0.4393, 0.7488], ["O", 0.322, 0.6724, 0.7386], ["O", 0.7079, 0.3936, 0.5511], ["O", 0.5728, 0.4998, 0.6224], ["Al", 0.4643, 0.1634, 0.6003], ["O", 0.9538, 0.3219, 0.5762], ["O", 0.1206, 0.9088, 0.8406], ["Al", 0.6174, 0.6282, 0.9248], ["O", 0.9424, 0.8521, 0.5717], ["Al", 0.2445, 0.294, 0.7316], ["Al", 0.5905, 0.1619, 0.7879], ["O", 0.152, 0.888, 0.636], ["O", 0.9969, 0.0792, 0.7847], ["O", 0.2582, 0.2498, 0.907]]}, "structure_after_r2scan": {"lattice_angstrom": [[11.355, 0.0, 0.0], [0.0, 11.355, 0.0], [0.0, 0.0, 31.379]], "sites_fractional": [["Ga", 0.0201, 0.0094, 0.4419], ["In", 0.2535, 0.2438, 0.4515], ["Ga", 0.0142, 0.4858, 0.4638], ["In", 0.2812, 0.7844, 0.4519], ["Ga", 0.5031, 0.9986, 0.4492], ["In", 0.7278, 0.2212, 0.4533], ["Ga", 0.4676, 0.4791, 0.4473], ["In", 0.703, 0.6852, 0.4563], ["P", 0.1088, 0.3671, 0.4098], ["P", 0.3911, 0.1269, 0.4048], ["P", 0.1192, 0.8643, 0.4045], ["P", 0.3755, 0.6265, 0.4042], ["P", 0.6113, 0.3683, 0.4094], ["P", 0.8821, 0.1261, 0.4049], ["P", 0.6133, 0.8558, 0.41], ["P", 0.8891, 0.617, 0.4146], ["Ga", 0.9972, 0.2502, 0.3612], ["In", 0.2508, 0.0008, 0.3615], ["Ga", 0.993, 0.7426, 0.3631], ["In", 0.2404, 0.4944, 0.3626], ["Ga", 0.501, 0.2504, 0.3605], ["In", 0.7454, 0.9902, 0.3632], ["Ga", 0.4971, 0.7464, 0.3608], ["In", 0.7535, 0.499, 0.3646], ["P", 0.1144, 0.125, 0.3166], ["P", 0.3856, 0.375, 0.3166], ["P", 0.1144, 0.625, 0.3166], ["P", 0.3856, 0.875, 0.3166], ["P", 0.6144, 0.125, 0.3166], ["P", 0.8856, 0.375, 0.3166], ["P", 0.6144, 0.625, 0.3166], ["P", 0.8856, 0.875, 0.3166], ["Ga", 0.0, 0.0, 0.2714], ["In", 0.25, 0.25, 0.2714], ["Ga", 0.0, 0.5, 0.2714], ["In", 0.25, 0.75, 0.2714], ["Ga", 0.5, 0.0, 0.2714], ["In", 0.75, 0.25, 0.2714], ["Ga", 0.5, 0.5, 0.2714], ["In", 0.75, 0.75, 0.2714], ["P", 0.1144, 0.375, 0.2262], ["P", 0.3856, 0.125, 0.2262], ["P", 0.1144, 0.875, 0.2262], ["P", 0.3856, 0.625, 0.2262], ["P", 0.6144, 0.375, 0.2262], ["P", 0.8856, 0.125, 0.2262], ["P", 0.6144, 0.875, 0.2262], ["P", 0.8856, 0.625, 0.2262], ["Ga", 0.0, 0.25, 0.1809], ["In", 0.25, 0.0, 0.1809], ["Ga", 0.0, 0.75, 0.1809], ["In", 0.25, 0.5, 0.1809], ["Ga", 0.5, 0.25, 0.1809], ["In", 0.75, 0.0, 0.1809], ["Ga", 0.5, 0.75, 0.1809], ["In", 0.75, 0.5, 0.1809], ["P", 0.1144, 0.125, 0.1357], ["P", 0.3856, 0.375, 0.1357], ["P", 0.1144, 0.625, 0.1357], ["P", 0.3856, 0.875, 0.1357], ["P", 0.6144, 0.125, 0.1357], ["P", 0.8856, 0.375, 0.1357], ["P", 0.6144, 0.625, 0.1357], ["P", 0.8856, 0.875, 0.1357], ["Ga", 0.0005, 0.001, 0.0889], ["In", 0.2468, 0.2509, 0.089], ["Ga", 0.9943, 0.513, 0.0896], ["In", 0.2471, 0.7523, 0.0881], ["Ga", 0.5004, 0.0019, 0.0928], ["In", 0.7484, 0.2506, 0.0912], ["Ga", 0.4987, 0.5015, 0.0928], ["In", 0.7585, 0.746, 0.0883], ["P", 0.1087, 0.3884, 0.0487], ["P", 0.3919, 0.1238, 0.0463], ["P", 0.1248, 0.8897, 0.0385], ["P", 0.3903, 0.6225, 0.0466], ["P", 0.6173, 0.3856, 0.0489], ["P", 0.8774, 0.1218, 0.0449], ["P", 0.6211, 0.8851, 0.049], ["P", 0.893, 0.6359, 0.0355], ["Ga", 0.9856, 0.2667, 0.0081], ["In", 0.3043, 0.9731, 0.9972], ["Ga", 0.0303, 0.7652, 0.9877], ["In", 0.251, 0.4986, 0.0025], ["Ga", 0.4953, 0.2667, 0.0065], ["In", 0.739, 0.005, 0.9967], ["Ga", 0.5237, 0.7437, 0.0081], ["In", 0.7458, 0.4992, 0.9973], ["O", 0.4872, 0.7299, 0.8056], ["O", 0.7224, 0.2851, 0.8891], ["O", 0.7853, 0.762, 0.5091], ["O", 0.0908, 0.1973, 0.6239], ["O", 0.0243, 0.1135, 0.5499], ["O", 0.271, 0.5048, 0.9325], ["O", 0.8702, 0.3398, 0.736], ["O", 0.4704, 0.468, 0.7921], ["O", 0.3958, 0.0106, 0.7127], ["O", 0.5583, 0.9118, 0.5239], ["O", 0.9175, 0.3183, 0.6631], ["Al", 0.6008, 0.331, 0.9212], ["Al", 0.2117, 0.6428, 0.9249], ["O", 0.9118, 0.6649, 0.8542], ["O", 0.2024, 0.2481, 0.5278], ["Al", 0.8359, 0.0327, 0.8045], ["Al", 0.6631, 0.7749, 0.6845], ["Al", 0.0427, 0.7661, 0.6076], ["Al", 0.092, 0.2701, 0.5711], ["Al", 0.4546, 0.6269, 0.5265], ["Al", 0.4055, 0.6146, 0.7851], ["O", 0.3032, 0.3328, 0.8284], ["Al", 0.2672, 0.9282, 0.6057], ["O", 0.0774, 0.6766, 0.7857], ["O", 0.3845, 0.5088, 0.5549], ["Al", 0.5545, 0.3997, 0.7458], ["O", 0.7469, 0.6424, 0.6737], ["Al", 0.8961, 0.9769, 0.915], ["O", 0.9416, 0.9584, 0.4907], ["Al", 0.1128, 0.8237, 0.8905], ["Al", 0.2739, 0.0837, 0.8976], ["O", 0.0043, 0.8583, 0.932], ["O", 0.7295, 0.1457, 0.8054], ["Al", 0.2623, 0.9792, 0.7346], ["O", 0.9217, 0.1253, 0.9325], ["O", 0.8625, 0.3469, 0.9762], ["Al", 0.7734, 0.6753, 0.835], ["O", 0.4662, 0.4957, 0.7087], ["Al", 0.9031, 0.6573, 0.6755], ["O", 0.6483, 0.4692, 0.9392], ["O", 0.8195, 0.6009, 0.7842], ["Al", 0.3978, 0.9425, 0.8201], ["O", 0.151, 0.6696, 0.5809], ["O", 0.4074, 0.8632, 0.5922], ["O", 0.001, 0.3126, 0.8986], ["O", 0.5446, 0.7081, 0.6551], ["O", 0.5564, 0.7034, 0.5566], ["O", 0.5467, 0.5898, 0.4817], ["O", 0.3079, 0.0773, 0.6198], ["O", 0.7596, 0.9574, 0.7631], ["Al", 0.4466, 0.1468, 0.699], ["Ga", 0.2623, 0.4152, 0.5287], ["O", 0.7557, 0.9902, 0.5409], ["O", 0.3737, 0.3553, 0.983], ["Al", 0.9478, 0.6522, 0.7555], ["O", 0.0969, 0.1994, 0.8317], ["O", 0.083, 0.4591, 0.8252], ["O", 0.3758, 0.927, 0.4776], ["Al", 0.0474, 0.6153, 0.8381], ["Al", 0.0033, 0.3928, 0.703], ["O", 0.3135, 0.2361, 0.6853], ["O", 0.0599, 0.7396, 0.4994], ["O", 0.519, 0.2296, 0.7426], ["O", 0.1162, 0.6645, 0.8831], ["O", 0.0105, 0.6252, 0.6362], ["Al", 0.0288, 0.8771, 0.6901], ["O", 0.4873, 0.7061, 0.9088], ["O", 0.1071, 0.2084, 0.9778], ["O", 0.295, 0.8856, 0.7825], ["O", 0.1382, 0.6503, 0.9746], ["O", 0.471, 0.3759, 0.8918], ["O", 0.5302, 0.9917, 0.7926], ["Al", 0.4559, 0.3647, 0.8349], ["O", 0.3495, 0.0008, 0.9332], ["Al", 0.9279, 0.2131, 0.6228], ["Al", 0.7172, 0.2847, 0.8313], ["O", 0.1575, 0.0633, 0.6998], ["O", 0.6684, 0.4257, 0.7054], ["Al", 0.1657, 0.6576, 0.5261], ["Al", 0.6826, 0.1383, 0.638], ["O", 0.2548, 0.1488, 0.766], ["O", 0.2409, 0.9512, 0.5489], ["O", 0.1546, 0.8564, 0.7246], ["O", 0.9502, 0.5423, 0.7157], ["O", 0.3226, 0.0725, 0.844], ["O", 0.4422, 0.083, 0.5477], ["Al", 0.2063, 0.7567, 0.7643], ["Al", 0.6076, 0.0651, 0.535], ["O", 0.4536, 0.3077, 0.5973], ["O", 0.3159, 0.6978, 0.5107], ["O", 0.3161, 0.5322, 0.6432], ["O", 0.1471, 0.5154, 0.5016], ["Al", 0.2306, 0.4571, 0.8039], ["O", 0.6375, 0.6652, 0.9769], ["O", 0.5822, 0.2245, 0.9601], ["O", 0.1493, 0.0871, 0.4665], ["Al", 0.4022, 0.9343, 0.5357], ["O", 0.6191, 0.7782, 0.7357], ["Al", 0.6187, 0.3481, 0.5957], ["Al", 0.2097, 0.146, 0.655], ["Al", 0.5983, 0.5467, 0.6726], ["O", 0.931, 0.8258, 0.647], ["O", 0.2533, 0.794, 0.9167], ["O", 0.8961, 0.0079, 0.8572], ["Al", 0.0494, 0.0354, 0.8404], ["O", 0.6902, 0.8097, 0.8277], ["Al", 0.4016, 0.8448, 0.9202], ["Al", 0.8855, 0.068, 0.5275], ["Ga", 0.1491, 0.5289, 0.6247], ["O", 0.4571, 0.8832, 0.8673], ["O", 0.9392, 0.7636, 0.7186], ["O", 0.1185, 0.0583, 0.8959], ["O", 0.6861, 0.8414, 0.5986], ["Al", 0.8227, 0.9104, 0.6178], ["O", 0.7111, 0.2922, 0.6364], ["O", 0.4233, 0.8371, 0.9773], ["O", 0.8359, 0.0787, 0.6205], ["Al", 0.8363, 0.3443, 0.535], ["Ga", 0.855, 0.2735, 0.9239], ["Al", 0.0341, 0.1107, 0.7334], ["Al", 0.6295, 0.8649, 0.779], ["O", 0.1437, 0.4546, 0.6811], ["Al", 0.0102, 0.3287, 0.8431], ["Al", 0.9356, 0.8155, 0.5158], ["O", 0.6694, 0.3835, 0.7892], ["Al", 0.6839, 0.838, 0.5421], ["O", 0.7302, 0.9139, 0.6711], ["O", 0.6608, 0.6295, 0.8709], ["O", 0.602, 0.1047, 0.4788], ["O", 0.9444, 0.0113, 0.7038], ["O", 0.0758, 0.2619, 0.7272], ["O", 0.8661, 0.3477, 0.8252], ["O", 0.5452, 0.2404, 0.8299], ["Al", 0.2483, 0.1904, 0.8189], ["Al", 0.7893, 0.0076, 0.7101], ["O", 0.738, 0.1492, 0.6959], ["Al", 0.4139, 0.4585, 0.6082], ["O", 0.7658, 0.9374, 0.9397], ["Ga", 0.3351, 0.3578, 0.9262], ["Ga", 0.1638, 0.075, 0.5243], ["O", 0.8256, 0.2021, 0.5088], ["O", 0.5272, 0.1275, 0.6521], ["Al", 0.0792, 0.1908, 0.9245], ["Al", 0.7732, 0.3107, 0.6903], ["O", 0.2855, 0.5903, 0.8198], ["Al", 0.5504, 0.751, 0.8562], ["O", 0.8958, 0.4316, 0.495], ["O", 0.1703, 0.4077, 0.5826], ["O", 0.621, 0.1486, 0.5834], ["O", 0.3576, 0.3868, 0.4781], ["Ga", 0.8149, 0.4386, 0.7752], ["Al", 0.5359, 0.7756, 0.6052], ["Al", 0.3016, 0.5162, 0.7025], ["O", 0.258, 0.4141, 0.75], ["O", 0.3033, 0.6477, 0.7397], ["O", 0.6961, 0.3802, 0.5504], ["O", 0.5639, 0.4836, 0.6223], ["Al", 0.4548, 0.1487, 0.5996], ["O", 0.9377, 0.3064, 0.5764], ["O", 0.1078, 0.8927, 0.8418], ["Al", 0.607, 0.6148, 0.9244], ["O", 0.9377, 0.8416, 0.5713], ["Al", 0.23, 0.2714, 0.731], ["Al", 0.5758, 0.142, 0.7876], ["O", 0.1448, 0.8711, 0.6335], ["O", 0.9833, 0.0596, 0.7848], ["O", 0.246, 0.2336, 0.9085]]}, "definitions": "The barrier for holes is the channel's valence edge less the insulator's, and that for electrons is the insulator's conduction edge less the channel's. By our own rule, the glass's valence edge passes over one filled level for every 20 anions, which in oxides usually puts it 0.2 to 0.7 eV under the highest, and with nitrogen can put it further. Its conduction edge passes over up to as many empty levels that are spread over fewer than ten atoms.", "run_times": ["r²SCAN and HSE06 on the channel's crystal in our DFT code (8 atoms): 85 s on 16 vCPUs (Intel Xeon).", "melt, quench and vibrations of the glass with PET-MAD, 6 runs (125 atoms): 2,882 to 3,469 s each on 4 vCPUs (AMD EPYC).", "r²SCAN relaxation of the glass in our DFT code, 6 runs (125 atoms): 82 to 259 s each on 16 vCPUs (AMD EPYC).", "levels of the glass in our DFT code, once with HSE06 and twice with dielectric-dependent PBE0, 6 runs (125 atoms): 186 to 327 s each on 16 vCPUs (AMD EPYC).", "melt and quench of the insulator on the channel with PET-MAD, 10 runs (255 atoms): 590 to 1,757 s each on 16 vCPUs (AMD EPYC, Intel Xeon).", "r²SCAN relaxation of the stack in our DFT code, 10 runs (255 atoms): 200 to 694 s each on 16 vCPUs (AMD EPYC, Intel Xeon)."]}